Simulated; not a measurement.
{"subject": "A step of wet etching: the Ti–O bond of Ti(OH)₃–OSi(OH)₃, attacked in water by H₃PO₄, with 3 further water molecules", "context": "The cluster is a free molecule that stands for one site of a silicate of Ti, with no lattice to hold it. A metal starts with at most four neighbours here, fewer than it has in many solids, and so may react far more easily than its film. Its levels include its uptake of water, which is taken to be fast, so they aren't like for like with a nonmetal's. It can take up only the case's own few waters, which it shares with any second metal, so it may still have too few. The etchant is met in hot phosphoric acid. Clusters and etchants are crossed systematically, so this needn't be a workable etch, and one step's rate isn't a film's etch rate.", "cluster_smiles": "O[Si](O)(O)[O:2][Ti:1]([OH])([OH])[OH]", "etchant_smiles": "[OH:3]P(O)(O)=O", "numbered_atoms": "1 is the centre, 2 leaves it, and 3 or an atom like it attacks. Protons on N, O, S and halogens are free to move, so the names are of the starting forms.", "total_charge": 0, "method": {"search": "A learned potential (OrbMol-v2), with a correction for the solvent that we fitted to DFT, searched at random for the complexes, intermediates and saddles, with protons passing directly or by way of the other molecules. It kept only paths on which the named etchant breaks the named bond, though a water may bind the centre too, and which leave the cluster's other bonds whole. So an attack by another of the molecules, on another bond or on a capping group may be faster. It also left out structures with a further bridge to a metal, which can be much lower. Most of that search ran on a quicker network that we taught to copy the potential, which then refined the lowest. A second search tried more of the waters on each metal, and other ways of sharing them and their protons, at the minima and saddles of the likelier paths, and a third did so again at those that then seemed to decide the barrier. DFT converged those that seemed clearly lower, and ωB97M-V chose among them. B3LYP-D4 binds each of a metal's ligands about 10 kJ/mol more weakly than ωB97M-V. That, and its liking for H₃O⁺, were then allowed for in choosing those forms, the paths and the side wells. All structures are closed shells, so no path by way of radicals, or of the solid's own electrons and holes, was searched.", "structures_and_vibrations": "B3LYP-D4 in PySCF, in a C-PCM continuum of water with SMD's radii (but at least 2 Å for metals), then converged the lowest candidates, followed each saddle downhill to both its ends by relaxations in short steps, and gave the vibrations, by differences of its forces. Its basis is def2-SVP on H to F, and def2-TZVP on heavier atoms without the main groups' f functions, with diffuse functions on N, chalcogens and halogens. Every structure, vibration and energy here is from DFT or beyond. ", "energies": "Final energies are single points by PySCF, in the def2-TZVPD basis with density fitting, in SMD's continuum of water at 25 °C, with SMD18's radii for Br and I and at least 2 Å for each metal. Elements past Kr have def2's scalar-relativistic core potentials, and there is no other relativity, no spin–orbit coupling and no counterpoise correction. The second continuum is C-PCM, with 1.2 times the van der Waals radii (1.32 Å for H, and at least 2.4 Å for metals) and no surface tensions. The values in a vacuum are on the same structures. There most ions with two or more negative charges don't bind their last electrons, which only the basis holds in. CCSD(T) is a composite estimate of its basis limit in a vacuum, with ωB97M-V's solvation energy added: Hartree–Fock in quadruple zeta, MP2's correlation extrapolated from triple and quadruple zeta (both by PySCF), and Psi4's DLPNO-CCSD(T) less its local MP2 in triple zeta, with its normal cut-offs, but for a tight one on pairs and looser ones on triples. The bases are jun-cc-pV(n+d)Z for H, B to F and Al to Cl, cc-pwCVnZ for the d block, and aug-cc-pwCVnZ less its highest diffuse shell for the heavier p block, with core potentials from Cu on. The d block's outer cores and the heavier p block's d shells are correlated, and other cores are frozen. On 14 small reactions of ours, the local approximation was 0.014 eV (0.6% of their mean size) from canonical CCSD(T) on average, and at most 0.04 eV (3%), and bound every complex a little too weakly.", "charges_and_bond_orders": "Charges, Wiberg's bond orders (both in intrinsic atomic orbitals) and frontier levels are ωB97M-V's in SMD. Atoms are numbered by their lines in that point's own structure, and angles are in degrees.", "free_energies": "A free energy adds to each method's energy the zero-point and thermal terms of a rigid rotor and harmonic oscillator, with Grimme's free-rotor entropy for soft modes, at 1 mol/L. Each state is the lowest arrangement that was found for it, with no symmetry number or entropy of conformers, so values are for one bond. Changes of conformer and of hydrogen bonds, the moves of protons away from an intermediate's centre or within the reactants' and products' complexes, and a metal's uptake of water are all taken to be fast.", "barriers_and_rates": "The barrier is the largest rise in free energy along the path, from the separate reactants, their complex, or any intermediate that is reached before that rise's top. B3LYP-D4, with estimated thermal terms, judges which minima off the path are so reached. But where such a minimum seemed deep enough to raise the barrier, and its way in lay within about 30 kJ/mol of that top, ωB97M-V at 25 °C settles it for all methods. Every method's barrier is along the path that is lowest by ωB97M-V, which needn't be its own lowest. Rates are Eyring's, with no tunnelling or recrossing. The continuum is that of pure water at 25 °C at every temperature, which is a rough stand-in for a hot or concentrated bath, and its own entropy is counted in the energy. Bringing molecules together costs a gas's entropy here, so a barrier from the separate reactants probably grows too fast with temperature, by roughly 15 kJ/mol in 100 K, and these rates give no reliable activation energy."}, "known_errors": "These calculations missed their check against measurements, in every method. On 31 measured rates of molecules in water, ωB97M-V's barriers are 13 kJ/mol (17%) off on average, which is over a hundredfold in rate. It orders 49 of 53 clearly different pairs of molecules' rates rightly, but its differences are about as far off as the measured ones are large. Against 19 etch rates of Si, Ge and their compounds, each taken as one site's barrier, it's 27 kJ/mol (30%) off, and orders only 16 of 21 clear pairs rightly, so it doesn't predict selectivities. Its 22 activation energies are 30 kJ/mol (51%) too low on average. No molecule tested an oxidation, fluoride's attack on Si, or any bond of Si or Ge but Si–O, and nothing tested HfO₂, ZrO₂, a low-k film or any III–V compound but AlN. For metals, ωB97M-V's barriers are 15 kJ/mol (29%) too low on average for eight exchanges on dissolved Al and Ga. Against nine etch rates of metals' oxides they are 44 (54%) too low, and order only 8 of 14 clear pairs rightly. In our own tests, three new searches in place of the one, with an earlier and less thorough way of following them up, moved 102 barriers by 4 kJ/mol (6%) on average, 13 of them by over 10, and by at most 26. Converging and vibrating the structures again in a triple-zeta basis on every atom moved 21 smaller cases' barriers by 1.2 kJ/mol (1.4%) on average, and by at most 4. The forces leave out the grid's response. Adding it, on a finer grid, moved 34 structures' free energies by 0.3 kJ/mol on average (0.4% of a typical barrier), and by at most 3.", "separate_reactants": {"about": "The zero of every level is the cluster alone at 1 mol/L, and the etchant together with its waters at 1 mol/L, each in the continuum. Its metal has taken up no more water there, so the other levels include any that it then binds.", "cluster": {"centre": "Ti6", "centre's_charge": 1.55, "centre's_neighbours": [{"atoms": "Ti6–O5", "group": "O(Si), which leaves", "length_ang": 1.827, "bond_order": 0.88, "charge": -0.91, "hydrogen_bonds_accepted": 0}, {"atoms": "Ti6–O7", "group": "OH", "length_ang": 1.817, "bond_order": 0.98, "charge": -0.79, "hydrogen_bonds_accepted": 0, "angle_from_the_leaving_atom": 112}, {"atoms": "Ti6–O8", "group": "OH", "length_ang": 1.827, "bond_order": 0.93, "charge": -0.79, "hydrogen_bonds_accepted": 1, "angle_from_the_leaving_atom": 101}, {"atoms": "Ti6–O9", "group": "OH", "length_ang": 1.805, "bond_order": 1.03, "charge": -0.77, "hydrogen_bonds_accepted": 0, "angle_from_the_leaving_atom": 113}], "highest_filled_eV": -11.263, "lowest_empty_eV": 0.496}, "etchant_with_its_waters": {"molecules": "H₃PO₄ + 3 H₂O", "highest_filled_eV": -11.023, "imaginary_modes_counted_as_real_per_cm": ["14i"]}}, "mechanism": "binding first: the metal takes a new group, beside its waters or in place of one, and the bond breaks afterwards", "lowest_path_found": [{"point": "the reactants' complex", "molecules": "SiTiH₁₁O₉⁺ + H₂PO₄⁻ + H₂O", "free_energy_at_25_C_kJ_per_mol": {"ωB97M-V": -18.3, "PBE0-D3(BJ)": -13.1, "r²SCAN-D4": -23.3, "LC-ωPBE-D3(BJ)": -15.4, "ωB97M-V in C-PCM": -24.1}, "energy_without_thermal_terms_by_ωB97M-V_kJ_per_mol": -100.7, "centre": "Ti6", "centre's_charge": 1.51, "centre's_neighbours": [{"atoms": "Ti6–O5", "group": "O(Si), which leaves", "length_ang": 1.804, "bond_order": 1.0, "charge": -0.84, "hydrogen_bonds_accepted": 0}, {"atoms": "Ti6–O7", "group": "OH₂", "length_ang": 2.159, "bond_order": 0.31, "charge": -0.72, "hydrogen_bonds_accepted": 0, "angle_from_the_leaving_atom": 92}, {"atoms": "Ti6–O8", "group": "OH", "length_ang": 1.811, "bond_order": 1.07, "charge": -0.73, "hydrogen_bonds_accepted": 0, "angle_from_the_leaving_atom": 101}, {"atoms": "Ti6–O9", "group": "OH", "length_ang": 1.871, "bond_order": 0.84, "charge": -0.76, "hydrogen_bonds_accepted": 1, "angle_from_the_leaving_atom": 101}, {"atoms": "Ti6–O15", "group": "OH₂", "length_ang": 2.21, "bond_order": 0.26, "charge": -0.71, "hydrogen_bonds_accepted": 0, "angle_from_the_leaving_atom": 166}, {"atoms": "Ti6–O16", "group": "OH₂", "length_ang": 2.122, "bond_order": 0.34, "charge": -0.72, "hydrogen_bonds_accepted": 0, "angle_from_the_leaving_atom": 91}]}, {"point": "saddle 1", "what": "Between the two ends of its descents, Ti6–O10 forms.", "unstable_mode_per_cm": "84i", "that_mode_mostly_changes": ["Ti6–O10"], "free_energy_at_25_C_kJ_per_mol": {"ωB97M-V": 3.0, "PBE0-D3(BJ)": -6.1, "r²SCAN-D4": -10.6, "LC-ωPBE-D3(BJ)": 2.7, "ωB97M-V in C-PCM": -4.9}, "energy_without_thermal_terms_by_ωB97M-V_kJ_per_mol": -74.6, "centre": "Ti6", "centre's_charge": 1.54, "centre's_neighbours": [{"atoms": "Ti6–O5", "group": "O(Si), which leaves", "length_ang": 1.81, "bond_order": 0.94, "charge": -0.89, "hydrogen_bonds_accepted": 0}, {"atoms": "Ti6–O7", "group": "OH", "length_ang": 1.839, "bond_order": 0.91, "charge": -0.79, "hydrogen_bonds_accepted": 1, "angle_from_the_leaving_atom": 117}, {"atoms": "Ti6–O8", "group": "OH", "length_ang": 1.797, "bond_order": 1.08, "charge": -0.73, "hydrogen_bonds_accepted": 0, "angle_from_the_leaving_atom": 107}, {"atoms": "Ti6–O9", "group": "OH", "length_ang": 1.86, "bond_order": 0.81, "charge": -0.78, "hydrogen_bonds_accepted": 1, "angle_from_the_leaving_atom": 110}, {"atoms": "Ti6–O10", "group": "O(P)", "length_ang": 2.818, "bond_order": 0.07, "charge": -1.02, "hydrogen_bonds_accepted": 1, "angle_from_the_leaving_atom": 77}]}, {"point": "intermediate 1", "what": "an intermediate with the bond whole, and a new group other than water on the metal", "molecules": "SiTiH₁₁PO₁₂ + 2 H₂O", "free_energy_at_25_C_kJ_per_mol": {"ωB97M-V": -39.7, "PBE0-D3(BJ)": -34.1, "r²SCAN-D4": -43.2, "LC-ωPBE-D3(BJ)": -35.9, "ωB97M-V in C-PCM": -47.0}, "energy_without_thermal_terms_by_ωB97M-V_kJ_per_mol": -121.0, "centre": "Ti6", "centre's_charge": 1.48, "centre's_neighbours": [{"atoms": "Ti6–O5", "group": "O(Si), which leaves", "length_ang": 1.826, "bond_order": 0.95, "charge": -0.86, "hydrogen_bonds_accepted": 0}, {"atoms": "Ti6–O7", "group": "OH", "length_ang": 1.839, "bond_order": 0.97, "charge": -0.77, "hydrogen_bonds_accepted": 0, "angle_from_the_leaving_atom": 101}, {"atoms": "Ti6–O8", "group": "OH₂", "length_ang": 2.179, "bond_order": 0.3, "charge": -0.71, "hydrogen_bonds_accepted": 0, "angle_from_the_leaving_atom": 172}, {"atoms": "Ti6–O9", "group": "OH", "length_ang": 1.87, "bond_order": 0.85, "charge": -0.77, "hydrogen_bonds_accepted": 1, "angle_from_the_leaving_atom": 95}, {"atoms": "Ti6–O14", "group": "O(P)", "length_ang": 1.963, "bond_order": 0.52, "charge": -0.95, "hydrogen_bonds_accepted": 0, "angle_from_the_leaving_atom": 93}, {"atoms": "Ti6–O17", "group": "OH₂", "length_ang": 2.232, "bond_order": 0.25, "charge": -0.71, "hydrogen_bonds_accepted": 0, "angle_from_the_leaving_atom": 92}]}, {"point": "saddle 2", "what": "Between the two ends of its descents, Ti6–O13 forms.", "unstable_mode_per_cm": "79i", "that_mode_mostly_changes": ["Ti6–O13"], "free_energy_at_25_C_kJ_per_mol": {"ωB97M-V": -3.0, "PBE0-D3(BJ)": -7.7, "r²SCAN-D4": -15.1, "LC-ωPBE-D3(BJ)": -4.0, "ωB97M-V in C-PCM": -0.5}, "energy_without_thermal_terms_by_ωB97M-V_kJ_per_mol": -87.9, "centre": "Ti6", "centre's_charge": 1.53, "centre's_neighbours": [{"atoms": "Ti6–O5", "group": "O(Si), which leaves", "length_ang": 1.8, "bond_order": 1.02, "charge": -0.84, "hydrogen_bonds_accepted": 0}, {"atoms": "Ti6–O7", "group": "OH", "length_ang": 1.793, "bond_order": 1.1, "charge": -0.71, "hydrogen_bonds_accepted": 0, "angle_from_the_leaving_atom": 103}, {"atoms": "Ti6–O8", "group": "OH₂", "length_ang": 2.115, "bond_order": 0.35, "charge": -0.7, "hydrogen_bonds_accepted": 0, "angle_from_the_leaving_atom": 163}, {"atoms": "Ti6–O9", "group": "OH₂", "length_ang": 2.028, "bond_order": 0.45, "charge": -0.7, "hydrogen_bonds_accepted": 0, "angle_from_the_leaving_atom": 88}, {"atoms": "Ti6–O13", "group": "O(P)", "length_ang": 3.113, "bond_order": 0.04, "charge": -1.07, "hydrogen_bonds_accepted": 1, "angle_from_the_leaving_atom": 84}, {"atoms": "Ti6–O14", "group": "O(P)", "length_ang": 1.859, "bond_order": 0.82, "charge": -0.88, "hydrogen_bonds_accepted": 0, "angle_from_the_leaving_atom": 96}]}, {"point": "intermediate 2", "what": "an intermediate with the bond whole, and a new group other than water on the metal", "molecules": "SiTiH₉PO₁₁ + 3 H₂O", "free_energy_at_25_C_kJ_per_mol": {"ωB97M-V": -37.5, "PBE0-D3(BJ)": -37.5, "r²SCAN-D4": -46.5, "LC-ωPBE-D3(BJ)": -36.2, "ωB97M-V in C-PCM": -42.3}, "energy_without_thermal_terms_by_ωB97M-V_kJ_per_mol": -125.1, "centre": "Ti6", "centre's_charge": 1.49, "centre's_neighbours": [{"atoms": "Ti6–O5", "group": "O(Si), which leaves", "length_ang": 1.814, "bond_order": 0.99, "charge": -0.84, "hydrogen_bonds_accepted": 0}, {"atoms": "Ti6–O7", "group": "OH", "length_ang": 1.81, "bond_order": 1.07, "charge": -0.72, "hydrogen_bonds_accepted": 0, "angle_from_the_leaving_atom": 100}, {"atoms": "Ti6–O8", "group": "OH₂", "length_ang": 2.169, "bond_order": 0.3, "charge": -0.72, "hydrogen_bonds_accepted": 0, "angle_from_the_leaving_atom": 167}, {"atoms": "Ti6–O9", "group": "OH₂", "length_ang": 2.057, "bond_order": 0.41, "charge": -0.7, "hydrogen_bonds_accepted": 0, "angle_from_the_leaving_atom": 89}, {"atoms": "Ti6–O13", "group": "O(P)", "length_ang": 2.105, "bond_order": 0.4, "charge": -0.98, "hydrogen_bonds_accepted": 1, "angle_from_the_leaving_atom": 94}, {"atoms": "Ti6–O14", "group": "O(P)", "length_ang": 1.973, "bond_order": 0.63, "charge": -0.94, "hydrogen_bonds_accepted": 0, "angle_from_the_leaving_atom": 98}]}, {"point": "saddle 3", "what": "Between the two ends of its descents, H31 moves from O16 to O5.", "unstable_mode_per_cm": "665i", "that_mode_mostly_changes": ["O5–H31", "O16–H31"], "free_energy_at_25_C_kJ_per_mol": {"ωB97M-V": -7.9, "PBE0-D3(BJ)": -9.1, "r²SCAN-D4": -21.5, "LC-ωPBE-D3(BJ)": -10.3, "ωB97M-V in C-PCM": -7.1}, "energy_without_thermal_terms_by_ωB97M-V_kJ_per_mol": -81.2, "centre": "Ti6", "centre's_charge": 1.48, "centre's_neighbours": [{"atoms": "Ti6–O5", "group": "O(Si), which leaves", "length_ang": 2.019, "bond_order": 0.49, "charge": -0.89, "hydrogen_bonds_accepted": 1}, {"atoms": "Ti6–O7", "group": "OH", "length_ang": 1.811, "bond_order": 1.06, "charge": -0.73, "hydrogen_bonds_accepted": 0, "angle_from_the_leaving_atom": 93}, {"atoms": "Ti6–O8", "group": "OH₂", "length_ang": 2.135, "bond_order": 0.34, "charge": -0.7, "hydrogen_bonds_accepted": 0, "angle_from_the_leaving_atom": 172}, {"atoms": "Ti6–O9", "group": "OH", "length_ang": 1.811, "bond_order": 1.06, "charge": -0.73, "hydrogen_bonds_accepted": 0, "angle_from_the_leaving_atom": 96}, {"atoms": "Ti6–O13", "group": "O(P)", "length_ang": 2.056, "bond_order": 0.47, "charge": -0.98, "hydrogen_bonds_accepted": 1, "angle_from_the_leaving_atom": 87}, {"atoms": "Ti6–O14", "group": "O(P)", "length_ang": 2.108, "bond_order": 0.4, "charge": -0.98, "hydrogen_bonds_accepted": 1, "angle_from_the_leaving_atom": 91}], "other_changing_bonds": [{"atoms": "O5–H31", "length_ang": 1.217, "bond_order": 0.4}, {"atoms": "O16–H31", "length_ang": 1.203, "bond_order": 0.42}]}, {"point": "intermediate 3", "what": "an intermediate with the bond whole, and a new group other than water on the metal", "molecules": "SiTiH₉PO₁₁ + 3 H₂O", "free_energy_at_25_C_kJ_per_mol": {"ωB97M-V": -8.2, "PBE0-D3(BJ)": -5.8, "r²SCAN-D4": -16.7, "LC-ωPBE-D3(BJ)": -7.7, "ωB97M-V in C-PCM": -11.6}, "energy_without_thermal_terms_by_ωB97M-V_kJ_per_mol": -90.1, "centre": "Ti6", "centre's_charge": 1.49, "centre's_neighbours": [{"atoms": "Ti6–O5", "group": "OH(Si), which leaves", "length_ang": 2.091, "bond_order": 0.38, "charge": -0.85, "hydrogen_bonds_accepted": 0}, {"atoms": "Ti6–O7", "group": "OH", "length_ang": 1.803, "bond_order": 1.09, "charge": -0.72, "hydrogen_bonds_accepted": 0, "angle_from_the_leaving_atom": 93}, {"atoms": "Ti6–O8", "group": "OH₂", "length_ang": 2.096, "bond_order": 0.38, "charge": -0.69, "hydrogen_bonds_accepted": 0, "angle_from_the_leaving_atom": 173}, {"atoms": "Ti6–O9", "group": "OH", "length_ang": 1.811, "bond_order": 1.06, "charge": -0.72, "hydrogen_bonds_accepted": 0, "angle_from_the_leaving_atom": 90}, {"atoms": "Ti6–O13", "group": "O(P)", "length_ang": 2.105, "bond_order": 0.41, "charge": -0.99, "hydrogen_bonds_accepted": 1, "angle_from_the_leaving_atom": 86}, {"atoms": "Ti6–O14", "group": "O(P)", "length_ang": 2.03, "bond_order": 0.52, "charge": -0.98, "hydrogen_bonds_accepted": 0, "angle_from_the_leaving_atom": 87}]}, {"point": "saddle 4", "what": "Between the two ends of its descents, Ti6–O5 breaks.", "unstable_mode_per_cm": "62i", "that_mode_mostly_changes": ["O5–Ti6"], "free_energy_at_25_C_kJ_per_mol": {"ωB97M-V": 5.2, "PBE0-D3(BJ)": 7.6, "r²SCAN-D4": -2.3, "LC-ωPBE-D3(BJ)": 6.3, "ωB97M-V in C-PCM": 2.9}, "energy_without_thermal_terms_by_ωB97M-V_kJ_per_mol": -75.6, "centre": "Ti6", "centre's_charge": 1.5, "centre's_neighbours": [{"atoms": "Ti6–O5", "group": "OH(Si), which leaves", "length_ang": 2.72, "bond_order": 0.09, "charge": -0.9, "hydrogen_bonds_accepted": 1}, {"atoms": "Ti6–O7", "group": "OH", "length_ang": 1.792, "bond_order": 1.11, "charge": -0.71, "hydrogen_bonds_accepted": 0, "angle_from_the_leaving_atom": 171}, {"atoms": "Ti6–O8", "group": "OH₂", "length_ang": 2.05, "bond_order": 0.42, "charge": -0.69, "hydrogen_bonds_accepted": 0, "angle_from_the_leaving_atom": 76}, {"atoms": "Ti6–O9", "group": "OH", "length_ang": 1.784, "bond_order": 1.15, "charge": -0.7, "hydrogen_bonds_accepted": 0, "angle_from_the_leaving_atom": 76}, {"atoms": "Ti6–O13", "group": "O(P)", "length_ang": 2.054, "bond_order": 0.47, "charge": -0.97, "hydrogen_bonds_accepted": 1, "angle_from_the_leaving_atom": 75}, {"atoms": "Ti6–O14", "group": "O(P)", "length_ang": 1.998, "bond_order": 0.57, "charge": -0.95, "hydrogen_bonds_accepted": 0, "angle_from_the_leaving_atom": 88}]}, {"point": "the products' complex", "molecules": "TiH₉PO₉ + SiH₄O₄ + H₂O", "free_energy_at_25_C_kJ_per_mol": {"ωB97M-V": -20.6, "PBE0-D3(BJ)": -14.1, "r²SCAN-D4": -26.5, "LC-ωPBE-D3(BJ)": -15.9, "ωB97M-V in C-PCM": -31.8}, "energy_without_thermal_terms_by_ωB97M-V_kJ_per_mol": -98.4, "centre": "Ti6", "centre's_charge": 1.49, "centre's_neighbours": [{"atoms": "Ti6–O5", "group": "OH(Si), which leaves", "length_ang": 4.822, "bond_order": 0, "charge": -0.87, "hydrogen_bonds_accepted": 1}, {"atoms": "Ti6–O7", "group": "OH", "length_ang": 1.874, "bond_order": 0.82, "charge": -0.77, "hydrogen_bonds_accepted": 1}, {"atoms": "Ti6–O8", "group": "OH", "length_ang": 1.862, "bond_order": 0.87, "charge": -0.77, "hydrogen_bonds_accepted": 1}, {"atoms": "Ti6–O9", "group": "OH", "length_ang": 1.811, "bond_order": 1.06, "charge": -0.73, "hydrogen_bonds_accepted": 0}, {"atoms": "Ti6–O12", "group": "O(P)", "length_ang": 1.947, "bond_order": 0.59, "charge": -0.94, "hydrogen_bonds_accepted": 0}, {"atoms": "Ti6–O16", "group": "OH₂", "length_ang": 2.276, "bond_order": 0.23, "charge": -0.72, "hydrogen_bonds_accepted": 0}, {"atoms": "Ti6–O17", "group": "OH₂", "length_ang": 2.212, "bond_order": 0.28, "charge": -0.72, "hydrogen_bonds_accepted": 0}]}], "barrier": {"at_25_C_kJ_per_mol": {"ωB97M-V": 44.9, "PBE0-D3(BJ)": 45.1, "r²SCAN-D4": 44.2, "LC-ωPBE-D3(BJ)": 42.5, "ωB97M-V in C-PCM": 49.9}, "range_over_the_methods_kJ_per_mol": 7.4, "that_range_as_percent_of_ωB97M-V's_barrier": 16, "by_ωB97M-V_it_runs": "from intermediate 1 to saddle 4", "its_parts_by_ωB97M-V_kJ_per_mol": {"energy_in_a_vacuum": -38.2, "the_continuum": 83.7, "zero_point_energy": -1.0, "thermal_enthalpy": -1.5, "minus_T_times_entropy": 2.0}, "the_same_rise_by_the_structures'_B3LYP-D4_kJ_per_mol": 55.9}, "rates": [{"celsius": 25, "barrier_by_ωB97M-V_kJ_per_mol": 44.9, "log10_of_the_rate_per_second_with_1_mol_per_L_of_etchant": {"ωB97M-V": 4.9, "PBE0-D3(BJ)": 4.9, "r²SCAN-D4": 5.1, "LC-ωPBE-D3(BJ)": 5.3, "ωB97M-V in C-PCM": 4.1}}, {"celsius": 80, "barrier_by_ωB97M-V_kJ_per_mol": 45.5, "log10_of_the_rate_per_second_with_1_mol_per_L_of_etchant": {"ωB97M-V": 6.1, "PBE0-D3(BJ)": 6.2, "r²SCAN-D4": 6.3, "LC-ωPBE-D3(BJ)": 6.5, "ωB97M-V in C-PCM": 5.4}}, {"celsius": 160, "barrier_by_ωB97M-V_kJ_per_mol": 46.6, "log10_of_the_rate_per_second_with_1_mol_per_L_of_etchant": {"ωB97M-V": 7.3, "PBE0-D3(BJ)": 7.5, "r²SCAN-D4": 7.6, "LC-ωPBE-D3(BJ)": 7.7, "ωB97M-V in C-PCM": 6.7}}], "another_path": {"mechanism": "binding first: the metal takes a new group, beside its waters or in place of one, and the bond breaks afterwards", "points": ["the reactants' complex", "saddle 1", "intermediate 1", {"point": "saddle 5", "what": "Between the two ends of its descents, H31 moves from O16 to O5.", "unstable_mode_per_cm": "527i", "that_mode_mostly_changes": ["O16–H31", "O5–H31"], "free_energy_at_25_C_kJ_per_mol": {"ωB97M-V": -2.2, "PBE0-D3(BJ)": 0.2, "r²SCAN-D4": -14.6, "LC-ωPBE-D3(BJ)": -2.1, "ωB97M-V in C-PCM": -6.7}, "energy_without_thermal_terms_by_ωB97M-V_kJ_per_mol": -85.0, "centre": "Ti6", "centre's_charge": 1.48, "centre's_neighbours": [{"atoms": "Ti6–O5", "group": "OH(Si), which leaves", "length_ang": 2.104, "bond_order": 0.36, "charge": -0.92, "hydrogen_bonds_accepted": 0}, {"atoms": "Ti6–O7", "group": "OH", "length_ang": 1.785, "bond_order": 1.15, "charge": -0.71, "hydrogen_bonds_accepted": 0, "angle_from_the_leaving_atom": 93}, {"atoms": "Ti6–O9", "group": "OH", "length_ang": 1.825, "bond_order": 1.03, "charge": -0.74, "hydrogen_bonds_accepted": 0, "angle_from_the_leaving_atom": 163}, {"atoms": "Ti6–O13", "group": "O(P)", "length_ang": 1.895, "bond_order": 0.73, "charge": -0.9, "hydrogen_bonds_accepted": 0, "angle_from_the_leaving_atom": 88}, {"atoms": "Ti6–O15", "group": "OH₂", "length_ang": 2.23, "bond_order": 0.25, "charge": -0.73, "hydrogen_bonds_accepted": 0, "angle_from_the_leaving_atom": 80}, {"atoms": "Ti6–O17", "group": "OH₂", "length_ang": 2.143, "bond_order": 0.33, "charge": -0.7, "hydrogen_bonds_accepted": 0, "angle_from_the_leaving_atom": 79}], "other_changing_bonds": [{"atoms": "O5–H31", "length_ang": 1.166, "bond_order": 0.45}, {"atoms": "O16–H31", "length_ang": 1.259, "bond_order": 0.38}]}, {"point": "intermediate 4", "what": "an intermediate with the bond whole, and a new group other than water on the metal", "molecules": "SiTiH₁₁PO₁₂ + 2 H₂O", "free_energy_at_25_C_kJ_per_mol": {"ωB97M-V": -15.3, "PBE0-D3(BJ)": -9.1, "r²SCAN-D4": -19.4, "LC-ωPBE-D3(BJ)": -11.2, "ωB97M-V in C-PCM": -25.3}, "energy_without_thermal_terms_by_ωB97M-V_kJ_per_mol": -90.7, "centre": "Ti6", "centre's_charge": 1.49, "centre's_neighbours": [{"atoms": "Ti6–O5", "group": "OH(Si), which leaves", "length_ang": 2.277, "bond_order": 0.23, "charge": -0.87, "hydrogen_bonds_accepted": 0}, {"atoms": "Ti6–O7", "group": "OH", "length_ang": 1.86, "bond_order": 0.89, "charge": -0.76, "hydrogen_bonds_accepted": 1, "angle_from_the_leaving_atom": 168}, {"atoms": "Ti6–O8", "group": "OH", "length_ang": 1.812, "bond_order": 1.05, "charge": -0.73, "hydrogen_bonds_accepted": 0, "angle_from_the_leaving_atom": 87}, {"atoms": "Ti6–O9", "group": "OH", "length_ang": 1.87, "bond_order": 0.85, "charge": -0.78, "hydrogen_bonds_accepted": 1, "angle_from_the_leaving_atom": 86}, {"atoms": "Ti6–O14", "group": "O(P)", "length_ang": 1.971, "bond_order": 0.53, "charge": -0.94, "hydrogen_bonds_accepted": 0, "angle_from_the_leaving_atom": 81}, {"atoms": "Ti6–O17", "group": "OH₂", "length_ang": 2.199, "bond_order": 0.29, "charge": -0.72, "hydrogen_bonds_accepted": 0, "angle_from_the_leaving_atom": 81}]}, {"point": "saddle 6", "what": "Between the two ends of its descents, Ti6–O5 breaks.", "unstable_mode_per_cm": "65i", "that_mode_mostly_changes": ["O5–Ti6"], "free_energy_at_25_C_kJ_per_mol": {"ωB97M-V": 9.7, "PBE0-D3(BJ)": 8.5, "r²SCAN-D4": 1.5, "LC-ωPBE-D3(BJ)": 11.0, "ωB97M-V in C-PCM": 6.5}, "energy_without_thermal_terms_by_ωB97M-V_kJ_per_mol": -71.4, "centre": "Ti6", "centre's_charge": 1.53, "centre's_neighbours": [{"atoms": "Ti6–O5", "group": "OH(Si), which leaves", "length_ang": 3.15, "bond_order": 0.03, "charge": -0.91, "hydrogen_bonds_accepted": 1}, {"atoms": "Ti6–O7", "group": "OH", "length_ang": 1.81, "bond_order": 1.04, "charge": -0.75, "hydrogen_bonds_accepted": 0, "angle_from_the_leaving_atom": 63}, {"atoms": "Ti6–O8", "group": "OH", "length_ang": 1.822, "bond_order": 0.99, "charge": -0.73, "hydrogen_bonds_accepted": 1, "angle_from_the_leaving_atom": 171}, {"atoms": "Ti6–O9", "group": "OH", "length_ang": 1.874, "bond_order": 0.84, "charge": -0.78, "hydrogen_bonds_accepted": 1, "angle_from_the_leaving_atom": 87}, {"atoms": "Ti6–O14", "group": "O(P)", "length_ang": 1.907, "bond_order": 0.65, "charge": -0.92, "hydrogen_bonds_accepted": 0, "angle_from_the_leaving_atom": 72}, {"atoms": "Ti6–O17", "group": "OH₂", "length_ang": 2.234, "bond_order": 0.26, "charge": -0.72, "hydrogen_bonds_accepted": 0, "angle_from_the_leaving_atom": 82}]}, "the products' complex"], "barrier_at_25_C_kJ_per_mol": {"ωB97M-V": 49.5, "PBE0-D3(BJ)": 46.0, "r²SCAN-D4": 48.0, "LC-ωPBE-D3(BJ)": 47.3, "ωB97M-V in C-PCM": 53.5}}, "net_reaction": {"about": "That bond's reaction with the neutral reagent, between separate molecules in the continuum with no explicit water, each at 1 mol/L but for water, which is pure. Against eight measured equilibria, ωB97M-V's net reactions are 28 kJ/mol (109%) too favourable for the four in which HF replaces a borate's OH, and 6 (47%) off on average for the rest.", "smiles": "O=P(O)(O)O + O[Si](O)(O)[O][Ti]([OH])([OH])[OH] >> O=P(O)(O)[O][Ti]([OH])([OH])[OH] + O[Si](O)(O)O", "free_energy_at_25_C_kJ_per_mol": {"ωB97M-V": -8.2, "PBE0-D3(BJ)": -9.1, "r²SCAN-D4": -8.0, "LC-ωPBE-D3(BJ)": -10.1, "CCSD(T)": -6.6, "ωB97M-V in C-PCM": -2.3}, "energy_without_thermal_terms_by_ωB97M-V_kJ_per_mol": -7.0}, "other_saddles_or_held_points": {"about": "These are the structures' own B3LYP-D4 energies, with no thermal terms, above the reactants' complex. None is on the paths above.", "list": [{"between": ["intermediate 4", "intermediate 3"], "is_a_saddle": true, "energy_kJ_per_mol": 24.5, "changing_bonds_ang": ["Ti–O 2.88"]}]}, "starts_in_the_search": 10433, "series": ["M(OH)₃–OSi(OH)₃, in which what changes is the element M", "Ti(OH)₃–OSi(OH)₃ with each etchant"], "structures_ang": {"the separate cluster": ["O 0.521 -0.227 -2.953", "Si -0.075 0.520 -1.628", "O 0.066 2.094 -2.047", "O -1.636 0.092 -1.358", "O 0.772 0.167 -0.277", "Ti 0.505 -0.461 1.419", "O 1.384 -2.027 1.698", "O -1.304 -0.715 1.428", "O 1.057 0.700 2.686", "H 0.491 -1.194 -2.992", "H -0.253 2.767 -1.428", "H -1.828 -0.224 -0.451", "H 1.195 -2.852 1.221", "H -1.922 -0.311 2.059", "H 1.029 1.670 2.623"], "the reactants' complex": ["O -0.756 2.121 2.438", "Si -1.130 1.872 0.877", "O -2.338 0.769 0.687", "O -1.634 3.319 0.313", "O 0.169 1.328 0.046", "Ti 1.242 0.283 -0.959", "O -0.006 0.561 -2.699", "O 2.422 1.497 -1.600", "O 2.282 -0.544 0.359", "O -0.180 -0.210 3.545", "P -0.243 -1.483 2.750", "O -0.700 -2.705 3.680", "O -1.188 -1.495 1.566", "O 1.205 -1.947 2.288", "O 2.092 -1.187 -2.375", "O -0.102 -1.350 -0.785", "O -2.571 0.335 -2.072", "H -0.520 1.286 2.935", "H -2.083 -0.128 1.035", "H -1.766 3.427 -0.641", "H -0.991 0.501 -2.508", "H 3.122 1.328 -2.251", "H -0.274 -2.721 4.554", "H 1.631 -1.384 1.566", "H 0.138 1.405 -3.156", "H 0.229 -2.209 -1.089", "H 1.988 -0.972 -3.316", "H 3.032 -1.391 -2.245", "H -0.526 -1.487 0.121", "H -3.151 1.020 -2.439", "H 3.214 -0.300 0.473", "H -2.605 0.462 -1.096"], "saddle 1": ["O -0.307 3.119 0.125", "Si -1.282 2.183 -0.779", "O -2.219 1.188 0.133", "O -2.203 3.264 -1.590", "O -0.436 1.237 -1.812", "Ti 0.613 -0.185 -2.205", "O -0.227 -1.792 -2.512", "O 1.425 0.166 -3.769", "O 1.985 -0.329 -0.957", "O -0.814 -1.057 0.063", "P -0.105 -1.530 1.294", "O 1.262 -0.748 1.466", "O -0.873 -1.336 2.630", "O 0.197 -3.064 1.280", "O 1.093 -3.862 -1.013", "O 0.845 1.949 2.287", "O -1.699 1.063 2.912", "H 0.162 2.713 0.896", "H -1.848 0.264 0.145", "H -2.847 2.931 -2.233", "H -0.913 -1.967 -1.840", "H 1.615 1.047 -4.133", "H 2.908 -0.124 -1.177", "H 0.568 -3.407 0.389", "H 1.674 -0.553 0.554", "H 1.158 1.043 2.083", "H 2.061 -3.808 -1.051", "H 0.773 -3.186 -1.649", "H 1.566 2.387 2.765", "H -0.832 1.528 2.894", "H -1.234 -0.374 2.785", "H -2.066 1.240 2.017"], "intermediate 1": ["O -1.387 -2.332 -1.813", "Si -1.410 -2.650 -0.214", "O -2.772 -2.115 0.517", "O -1.378 -4.289 -0.161", "O -0.116 -2.008 0.549", "Ti 0.979 -0.566 0.791", "O 2.408 -1.358 1.636", "O 2.218 1.226 0.808", "O 0.048 0.112 2.265", "O -1.774 0.272 -2.310", "P -1.026 1.186 -1.394", "O -0.366 2.349 -2.236", "O -1.987 1.954 -0.393", "O 0.065 0.508 -0.574", "O 1.768 3.294 -0.943", "O -2.527 0.363 1.637", "O 2.144 -1.059 -1.048", "H -1.532 -1.382 -2.069", "H -2.748 -1.224 0.948", "H -1.370 -4.716 0.708", "H 3.339 -1.291 1.376", "H 2.074 1.955 0.155", "H 0.451 0.837 2.768", "H -3.110 0.643 2.359", "H 0.414 2.779 -1.780", "H 3.174 1.138 0.939", "H 2.520 3.468 -1.532", "H 1.624 4.127 -0.462", "H -2.282 1.394 0.390", "H -1.605 0.306 2.013", "H 1.618 -0.979 -1.860", "H 2.544 -1.943 -1.072"], "saddle 2": ["O -1.895 -1.606 -2.130", "Si -1.766 -2.005 -0.564", "O -2.825 -1.214 0.406", "O -2.088 -3.605 -0.494", "O -0.249 -1.696 -0.012", "Ti 1.302 -0.814 0.227", "O 2.521 -2.129 0.241", "O 2.732 0.659 0.734", "O 0.677 -0.392 2.110", "O -0.644 0.602 -2.937", "P 0.277 1.152 -1.886", "O 1.192 2.259 -2.580", "O -0.350 1.684 -0.620", "O 1.317 0.022 -1.434", "O -2.918 1.381 -0.007", "O 2.970 2.946 -0.650", "O -1.693 -0.945 2.905", "H -1.441 -0.779 -2.465", "H -2.932 -0.225 0.244", "H -2.229 -4.021 0.369", "H 2.292 -3.074 0.229", "H 3.096 0.781 1.625", "H -0.264 -0.633 2.443", "H 3.882 3.116 -0.938", "H 1.871 2.620 -1.949", "H 2.823 1.522 0.241", "H -1.973 1.545 -0.283", "H -3.457 1.628 -0.774", "H -1.740 -1.780 3.397", "H 1.002 0.369 2.618", "H 2.713 3.730 -0.138", "H -2.204 -1.099 2.073"], "intermediate 2": ["O -1.673 -1.999 -2.145", "Si -1.501 -2.356 -0.565", "O -2.690 -1.726 0.368", "O -1.655 -3.966 -0.340", "O -0.043 -1.820 -0.040", "Ti 1.150 -0.477 0.211", "O 2.660 -1.431 0.501", "O 2.280 1.253 0.870", "O 0.409 -0.208 2.111", "O -0.728 0.414 -2.897", "P 0.291 0.914 -1.928", "O 0.826 2.305 -2.445", "O -0.169 1.026 -0.445", "O 1.497 -0.066 -1.688", "O 2.361 3.499 -0.637", "O -1.774 -1.330 2.942", "O -2.818 0.921 0.171", "H -1.351 -1.117 -2.473", "H -2.847 -0.741 0.269", "H -1.019 -4.561 -0.764", "H 3.585 -1.139 0.509", "H 3.184 1.094 1.183", "H -0.442 -0.648 2.452", "H -2.208 -1.594 2.097", "H 1.425 2.788 -1.804", "H 2.307 2.094 0.342", "H 1.971 4.295 -0.240", "H 3.252 3.759 -0.925", "H -1.869 1.066 -0.065", "H 0.514 0.653 2.545", "H -1.602 -2.158 3.416", "H -3.322 1.256 -0.586"], "saddle 3": ["O 0.131 1.762 2.801", "Si 0.998 2.252 1.514", "O 2.540 1.703 1.504", "O 1.014 3.879 1.632", "O 0.250 1.750 0.124", "Ti 0.623 0.158 -1.059", "O -0.661 0.607 -2.254", "O 1.110 -1.665 -2.059", "O 2.154 0.816 -1.766", "O -0.245 -0.885 2.524", "P 0.152 -1.367 1.167", "O 0.303 -2.941 1.238", "O 1.461 -0.724 0.600", "O -0.796 -0.996 -0.011", "O 0.175 -4.034 -1.204", "O -2.022 2.515 -0.203", "O -3.184 0.226 0.100", "H -0.072 0.787 2.808", "H 2.599 0.752 1.284", "H 1.521 4.391 0.984", "H -1.605 0.395 -2.191", "H 1.168 -1.619 -3.026", "H -2.349 -0.310 0.130", "H -2.276 3.155 0.482", "H 0.295 -3.399 0.350", "H 0.697 -2.537 -1.825", "H 0.746 -4.792 -1.409", "H -0.725 -4.312 -1.442", "H -2.574 1.672 -0.046", "H 3.068 0.505 -1.667", "H -0.882 2.168 -0.037", "H -3.614 0.090 0.958"], "intermediate 3": ["O 0.101 2.963 2.266", "Si 1.005 2.428 1.031", "O 2.181 1.377 1.429", "O 1.648 3.780 0.387", "O -0.004 1.627 -0.038", "Ti 0.408 0.059 -1.359", "O -0.779 0.654 -2.579", "O 0.908 -1.647 -2.469", "O 1.980 0.844 -1.800", "O -0.411 -1.103 2.214", "P -0.026 -1.505 0.830", "O 0.063 -3.087 0.810", "O 1.306 -0.888 0.293", "O -0.960 -1.030 -0.328", "O 0.151 -4.072 -1.681", "O -2.497 1.895 0.429", "O -1.740 1.098 2.908", "H -0.576 2.337 2.635", "H 2.015 0.443 1.144", "H 2.372 3.690 -0.251", "H -1.716 0.432 -2.697", "H 0.868 -1.566 -3.435", "H -1.277 0.238 2.705", "H -2.476 1.580 1.366", "H 0.130 -3.495 -0.097", "H 0.580 -2.558 -2.231", "H 0.794 -4.774 -1.874", "H -0.706 -4.406 -1.993", "H -3.008 1.230 -0.058", "H 2.862 0.717 -1.418", "H -1.021 1.753 0.095", "H -2.176 0.988 3.766"], "saddle 4": ["O 0.762 1.454 2.458", "Si 0.984 1.857 0.895", "O 2.438 1.419 0.287", "O 0.870 3.485 0.889", "O -0.134 1.120 -0.068", "Ti 0.109 -1.253 -1.373", "O 0.447 -2.688 -2.393", "O 1.169 0.067 -2.529", "O -1.555 -0.732 -1.746", "O 0.769 -1.255 2.412", "P 0.890 -1.947 1.096", "O 1.576 -3.352 1.384", "O 1.670 -1.212 -0.039", "O -0.447 -2.148 0.325", "O -1.988 -0.703 2.898", "O 0.004 2.380 -2.570", "O -2.615 0.472 0.534", "H 0.763 0.477 2.605", "H 2.474 0.459 0.082", "H 0.997 3.959 0.053", "H -0.189 -3.071 -3.021", "H 2.122 0.167 -2.368", "H -2.482 0.010 1.405", "H -0.378 2.152 -1.697", "H 1.731 -3.904 0.597", "H 0.774 0.995 -2.643", "H -2.437 -1.544 3.075", "H -1.041 -0.939 2.792", "H -0.748 2.431 -3.180", "H -2.144 -0.310 -1.074", "H -1.078 1.029 0.241", "H -3.314 1.127 0.673"], "the products' complex": ["O 0.853 0.653 2.818", "Si 0.755 -0.953 2.601", "O 1.414 -1.439 1.192", "O 1.448 -1.688 3.888", "O -0.796 -1.532 2.601", "Ti 0.455 1.615 -0.832", "O 1.893 0.442 -0.569", "O 0.458 2.455 0.830", "O 1.246 2.882 -1.856", "O -1.626 -1.609 -1.602", "P -2.076 -0.481 -0.586", "O -0.806 0.285 -0.172", "O -2.614 -1.196 0.711", "O -3.119 0.372 -1.221", "O 0.151 -3.173 -0.535", "O 0.084 0.549 -2.808", "O -1.448 2.557 -1.452", "H 0.683 1.306 2.090", "H 1.660 -0.733 0.520", "H 2.341 -1.422 4.155", "H 2.803 0.713 -0.766", "H 0.945 3.284 0.955", "H 1.003 3.316 -2.688", "H -0.927 -2.248 -1.224", "H -1.922 -1.355 1.420", "H -1.274 -1.542 3.445", "H 0.638 -2.604 0.110", "H 0.822 -3.482 -1.163", "H -0.289 -0.349 -2.732", "H 0.887 0.457 -3.345", "H -1.439 3.003 -2.313", "H -2.203 1.917 -1.472"], "saddle 5": ["O -0.622 1.277 2.621", "Si -1.682 0.597 1.592", "O -2.689 1.647 0.829", "O -2.639 -0.435 2.424", "O -0.887 -0.142 0.362", "Ti 0.030 0.465 -1.432", "O -0.242 -1.115 -2.218", "O 0.167 -3.649 -1.299", "O 0.528 1.417 -2.908", "O 1.848 1.449 1.514", "P 2.411 0.246 0.784", "O 3.931 0.646 0.436", "O 1.701 0.106 -0.613", "O 2.380 -1.073 1.508", "O 0.153 2.372 -0.282", "O 0.083 -2.256 1.036", "O -1.961 1.202 -1.731", "H 0.317 1.360 2.304", "H -0.125 -2.049 -1.914", "H -2.257 -0.929 3.165", "H 0.635 2.379 -2.961", "H 1.004 -4.053 -1.581", "H -2.421 1.487 -0.903", "H 0.157 -2.851 0.249", "H 4.448 -0.078 0.044", "H -0.514 -4.323 -1.457", "H 0.330 3.182 -0.783", "H 0.869 2.285 0.404", "H 1.013 -1.932 1.247", "H -3.464 2.018 1.275", "H -0.464 -1.189 0.649", "H -2.036 1.936 -2.363"], "intermediate 4": ["O -0.514 2.212 -2.214", "Si -0.094 0.704 -2.649", "O -0.788 0.425 -4.104", "O 1.510 0.474 -2.773", "O -0.604 -0.441 -1.558", "Ti 0.531 -1.284 0.227", "O 1.304 -1.686 1.871", "O -0.279 -2.866 -0.126", "O 1.992 -1.430 -0.930", "O 0.457 3.120 0.125", "P 0.628 2.004 1.097", "O 1.760 2.346 2.129", "O -0.714 1.750 1.949", "O 0.907 0.632 0.498", "O -3.140 -0.950 -0.919", "O 2.396 0.223 3.458", "O -1.380 -0.806 1.204", "H -0.162 2.586 -1.363", "H -1.545 0.965 -4.376", "H 1.871 -0.216 -2.158", "H 1.122 -2.544 2.285", "H -1.209 -3.138 -0.102", "H 2.138 -2.277 -1.381", "H -2.155 -0.878 0.602", "H 2.052 1.540 2.690", "H -1.145 2.546 2.305", "H -3.534 -1.788 -1.209", "H -3.820 -0.274 -1.071", "H 3.354 0.072 3.494", "H 2.032 -0.515 2.900", "H -1.395 0.106 1.564", "H -1.579 -0.610 -1.465"], "saddle 6": ["O 0.514 1.761 -2.613", "Si 0.502 0.160 -2.924", "O 0.205 -0.001 -4.531", "O 1.922 -0.610 -2.728", "O -0.599 -0.606 -1.975", "Ti 0.755 -1.511 0.721", "O 0.007 -2.802 -0.303", "O 1.288 -2.004 2.393", "O 2.383 -1.495 -0.208", "O 0.282 2.760 -0.109", "P 0.019 1.758 0.960", "O 0.492 2.249 2.368", "O -1.538 1.484 1.150", "O 0.689 0.394 0.696", "O -2.709 0.969 -1.151", "O 1.054 0.319 4.001", "O -1.324 -1.273 1.501", "H 0.447 2.109 -1.687", "H -0.472 0.568 -4.927", "H 2.143 -0.957 -1.825", "H -0.440 -2.469 -1.108", "H 0.976 -2.815 2.829", "H 3.078 -0.909 0.137", "H -2.002 -1.750 0.998", "H 0.721 1.503 3.029", "H -2.034 1.356 0.283", "H -2.818 1.737 -1.736", "H -3.589 0.562 -1.091", "H 1.885 0.463 4.480", "H 1.185 -0.516 3.497", "H -1.629 -0.343 1.558", "H -1.391 -0.093 -1.687"]}, "run_times": ["search by a learned potential (OrbMol-v2) plus a model of solvation (32 atoms): 740 s on 32 vCPUs (AMD EPYC).", "convergence of saddles, with the descents to their ends, by B3LYP-D4 in C-PCM water, in PySCF, 12 runs (32 atoms): 801 to 2,912 s each on 16 vCPUs (AMD EPYC, Intel Xeon).", "relaxation of the lowest candidates by B3LYP-D4 in C-PCM water, in PySCF, 14 runs (32 atoms): 118 to 1,200 s each on 16 vCPUs (AMD EPYC, Intel Xeon).", "search by a learned potential (OrbMol-v2) plus a model of solvation, 6 runs (14 to 32 atoms): 167 to 3,205 s each on 16 vCPUs (AMD EPYC, Intel Xeon).", "vibrations by B3LYP-D4 in C-PCM water, in PySCF, 16 runs (32 atoms): 1,094 to 4,367 s each on 32 vCPUs (AMD EPYC, Intel Xeon).", "def2-TZVPD single points in PySCF, in four functionals in SMD water, and in ωB97M-V also in C-PCM and a vacuum, 23 runs (32 atoms): 1,396 to 2,182 s each on 8 vCPUs (AMD EPYC, Intel Xeon).", "relaxation of the lowest candidates by B3LYP-D4 in C-PCM water, in PySCF, 2 runs (14 to 15 atoms): 236 to 258 s each on 8 vCPUs (AMD EPYC, Intel Xeon).", "vibrations by B3LYP-D4 in C-PCM water, in PySCF, 4 runs (14 to 17 atoms): 212 to 231 s each on 16 vCPUs (AMD EPYC, Intel Xeon).", "relaxation of the lowest candidates by B3LYP-D4 in C-PCM water, in PySCF, 4 runs (8 to 17 atoms): 57 to 276 s each on 4 vCPUs (AMD EPYC, Intel Xeon).", "def2-TZVPD single points in PySCF, in four functionals in SMD water, and in ωB97M-V also in C-PCM and a vacuum, 6 runs (8 to 17 atoms): 118 to 377 s each on 4 vCPUs (AMD EPYC, Intel Xeon).", "search by a learned potential (OrbMol-v2) plus a model of solvation, 2 runs (8 to 9 atoms): 161 to 208 s each on 4 vCPUs (AMD EPYC).", "vibrations by B3LYP-D4 in C-PCM water, in PySCF, 2 runs (8 to 9 atoms): 62 to 79 s each on 4 vCPUs (AMD EPYC)."]}